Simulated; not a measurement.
{"formula": "CaNiP4O12", "space_group": "C2/c", "property": "lattice thermal conductivity", "of": {"temperature_K": 300}, "method": {"name": "the phonons' Boltzmann equation with three-phonon, four-phonon and isotope scattering but none by spins, and wave-like tunnelling between branches, on forces from r²SCAN+U", "program": "The DFT code, and phono3py 4.13, with our own scripts for the force constants, the four-phonon rates and the isotopes' scattering", "known_error": "In our test of r²SCAN near 300 K on 44 crystals that are bonded in three dimensions, it lay typically 13% above single crystals' measured values and 50% above polycrystals', and one in ten was off by a factor of 2. None of those was a metal or a magnet, or held hydrogen. Our first tests had four-phonon rates from the quartic constants alone. With this record's method, on r²SCAN's or r²SCAN+rVV10's forces from the DFT code, 68 crystals' conductivities near 300 K lay a median of 12% above their measured values, and missed them by a factor of 1.3 on average. Most of those have no molecular ion."}, "notes": ["The crystal is taken as perfectly ordered, and any mixing of its elements on one kind of site, as in a solid solution, would usually lower the conductivity, and greatly if their masses differ widely.", "The conductivity is a mean over directions, for the perfect lattice as it is at 0 K, whether or not that survives to this temperature.", "The force constants were fitted to the forces in 70 randomly displaced supercells, with Born charges found by perturbation theory with PBEsol+U, on the crystal as relaxed in that, with a U of 6.2 eV on Ni.", "The forces are those of the antiferromagnetic state that was calculated, at 0 K. Heat that the spins carry is left out, and so is their scattering of phonons. That scattering would lower the lattice's part, above all where the spins are disordered. In our test at 300 K, MnF₂, MnO and MnTe, and NiO and Fe₂O₃ with a U, came out at 0.7 to 1.4 times their measured conductivities, but Cr₂O₃ at 3.4 times.", "The strongest bonds set the cubic forces' share, which says little of a loosely held atom.", "The carriers' medians are weighted by the heat that each mode carries, and that of the free path needn't be the product of the other two. These medians follow whichever modes still carry the heat, so more scattering can raise them.", "Branches are counted from the lowest at each wavevector.", "The phonons' mesh has 150 wavevectors, and a listed mode's share of the heat is that of all its equivalent wavevectors together. The modes nearest Γ also stand for the longer waves that the mesh misses, so their shares, and those of the lowest frequencies, depend on the mesh.", "Tunnelling between branches is in the conductivity, and is left out of the shares of the heat and of the medians.", "An element's sites are numbered in the order in which the structure lists them.", "The heat capacity and the diffusivity too are the vibrations' alone.", "Wavevectors q are in the reciprocal axes of the conventional cell.", "The remaining notes are on the crystal's structure and ground state.", "In our tests on oxides of divalent Mn or Ni, the gap in r²SCAN with a U was mostly too narrow, by up to 1.8 eV.", "r²SCAN+U can choose the wrong magnetic order, or give one to a crystal that really has none."], "structure": {"cell": {"a": 12.15, "b": 8.711, "c": 9.785, "beta": 118.21}, "sites": [["Ca", "4e", 0, 0.5509, 0.25], ["Ni", "4c", 0.25, 0.25, 0], ["P", "8f", 0.0024, 0.2195, 0.4704], ["P", "8f", 0.1919, 0.0017, 0.6975], ["O", "8f", 0.0393, 0.3609, 0.4209], ["O", "8f", 0.0583, 0.2346, 0.9266], ["O", "8f", 0.0863, 0.1188, 0.1789], ["O", "8f", 0.1227, 0.1121, 0.5512], ["O", "8f", 0.2119, 0.4163, 0.8289], ["O", "8f", 0.2356, 0.0849, 0.845]], "relaxed_in": "r²SCAN+U (U = 2.4 eV on Ni)", "starting_structure": "a calculated one from the Materials Project"}, "values": {"conductivity_W_per_m_K": 2.3, "conductivity_by_axis_W_per_m_K": {"a": 2.1, "b": 2.6, "c": 2.1}, "principal_conductivities_W_per_m_K": [2.0, 2.3, 2.6], "isotopically_pure_conductivity_W_per_m_K": 2.3, "conductivity_in_100_nm_grains_W_per_m_K": 1.8, "conductivity_by_axis_within_one_100_nm_grain_W_per_m_K": {"a": 1.6, "b": 2.1, "c": 1.7}, "frequency_below_which_heat_is_carried_in_100_nm_grains_cm-1": {"50%": 61, "90%": 223}, "percent_of_heat_by_the_lowest_three_branches_in_100_nm_grains": 59, "lattice_thermal_diffusivity_mm2_per_s": 1.1, "isochoric_heat_capacity_MJ_per_m3_K": 2.07, "heat_carriers": {"median_free_path_nm": 19, "median_speed_km_per_s": 2.6, "median_lifetime_ps": 6.8, "percent_of_heat_capacity_that_carries_half_the_heat": 0.62}, "frequency_below_which_heat_is_carried_cm-1": {"50%": 50, "90%": 198}, "percent_of_heat_by_frequency_cm-1": {"0 to 50": 48, "50 to 100": 28, "100 to 150": 8, "150 to 200": 6, "200 to 250": 4, "250 to 300": 1, "over 300": 4}, "percent_of_heat_by_branch": {"1": 32, "2": 20, "3": 16, "4": 2, "5": 1, "6": 2, "7 to 108": 28}, "modes_that_carry_the_most_heat": [{"branch": 3, "at": "q = (0, 1/5, 0)", "equivalent_wavevectors": 2, "frequency_cm-1": 50, "speed_km_per_s": 6.2, "lifetime_ps": 13, "percent_of_heat": 5.5}, {"branch": 1, "at": "q = (0, 0, 1/5)", "equivalent_wavevectors": 2, "frequency_cm-1": 25, "speed_km_per_s": 3.9, "lifetime_ps": 32, "percent_of_heat": 5.1}, {"branch": 1, "at": "q = (1/3, 1/5, 0)", "equivalent_wavevectors": 4, "frequency_cm-1": 40, "speed_km_per_s": 3.7, "lifetime_ps": 12, "percent_of_heat": 3.5}, {"branch": 2, "at": "q = (0, 1/5, 1/5)", "equivalent_wavevectors": 4, "frequency_cm-1": 34, "speed_km_per_s": 3.4, "lifetime_ps": 16, "percent_of_heat": 3.5}, {"branch": 1, "at": "q = (0, 1/5, 0)", "equivalent_wavevectors": 2, "frequency_cm-1": 23, "speed_km_per_s": 3.0, "lifetime_ps": 31, "percent_of_heat": 3.1}, {"branch": 3, "at": "q = (1/3, 0, −1/5)", "equivalent_wavevectors": 2, "frequency_cm-1": 49, "speed_km_per_s": 4.5, "lifetime_ps": 11, "percent_of_heat": 2.9}, {"branch": 1, "at": "q = (1/3, 0, −1/5)", "equivalent_wavevectors": 2, "frequency_cm-1": 32, "speed_km_per_s": 3.3, "lifetime_ps": 18, "percent_of_heat": 2.6}, {"branch": 1, "at": "q = (0, 1/5, 1/5)", "equivalent_wavevectors": 4, "frequency_cm-1": 28, "speed_km_per_s": 2.6, "lifetime_ps": 19, "percent_of_heat": 2.5}], "heat_capacity_weighted_anharmonic_linewidth_percent_of_frequency": 2.0, "cubic_forces_at_classical_thermal_displacements_percent_of_harmonic": 13, "four_phonon_percent_of_heat_carrying_phonons_scattering": 11, "tunnelling_percent_of_conductivity": 18}, "ground_state": {"method": "r²SCAN+U", "program": "dft", "energy_above_hull_meV_per_atom": 2, "magnetic_order": "antiferromagnetic"}, "notes_on_the_results": {"notes": ["The isotopes' scattering is by Tamura's formula, with each atom's density of modes from our own sum over 9,259 wavevectors, in place of phono3py's widths.", "The four-phonon rates are our own sum of the golden rule. Beside the quartic constants, their amplitude has the cubic ones in second order, which cancel much of the quartic term where stiff bonds swing.", "Resonances, which the three-phonon rates already count, are subtracted from the four-phonon ones, and a rate that then falls below zero is set to zero.", "The direction of the lowest principal value lies 27° from a.", "The conductivity along a may not be converged, since the mesh of phonons has no more wavevectors along a than the coarser one that checks it.", "The value along b is rough, since in the relaxation-time approximation it changes by 32% between a coarser mesh of phonons and this one.", "The conductivity would be 10% higher without four-phonon scattering, and unchanged in the relaxation-time approximation.", "Our own correction for the longest sound waves, which phono3py's mesh samples poorly, gives 15% of the conductivity.", "The grains' walls are taken to scatter every phonon. The conductivity in grains includes 0.41 W/(m K) of tunnelling, which was calculated again with the walls' scattering added to the modes' widths. The values by axis within one grain include tunnelling.", "Tunnelling isn't calculated again for the mean values without four-phonon scattering and with one isotope of each element, but is held at 0.41 W/(m K).", "By the fitted force constants, the lowest optical mode at Γ is 71 cm⁻¹, with 78% of its kinetic energy on O (29% on O4 and 23% on O1) and 15% on Ca; and the lowest mode of the waves that double the cell, at the zone-boundary point q = (1, 0, 0), is 49 cm⁻¹, with 60% of its kinetic energy on O (16% on O6 and 13% on O4) and 31% on P (21% on P2). A mode can be low because its atoms are heavy, so these shares needn't show which atom is held most loosely.", "A separate calculation of its harmonic spectrum, by frozen waves, found no imaginary mode at its own wavevectors."]}, "run_times": {"this_property": ["Drawing of randomly displaced supercells: 5 s on 4 vCPUs (AMD EPYC).", "r²SCAN+U single point, 74 runs (spin-polarised): from 22 s (108 atoms, 2 k-points) to 2.3 min (180 atoms, 6 k-points) on 16 vCPUs (AMD EPYC), summing to 66 min.", "PBEsol+U single point, 2 runs (36 atoms, spin-polarised): 8 s (3×3×3 k-mesh) and 33 s (84 k-points) on 16 vCPUs (AMD EPYC).", "PBEsol+U relaxation (36 atoms, 3×3×3 k-mesh, spin-polarised, 7 steps): 28 s on 16 vCPUs (AMD EPYC).", "PBEsol+U single point with band energies, 2 runs (36 atoms, 84 k-points, spin-polarised): 49 s (bands at 54 k-points) and 87 s (bands at 132 k-points) on 16 vCPUs (AMD EPYC).", "PBEsol+U DFPT permittivity and Born charges with their ground state (36 atoms, 3×3×3 k-mesh, further k-points of its own for the field's response, spin-polarised): 93 s on 16 vCPUs (AMD EPYC).", "phono3py and our own script, phonon Boltzmann transport with three-phonon scattering and randomly sampled four-phonon processes, after a fit of force constants to given forces (36 atoms, 150 three-phonon q-points): 19 min on 16 vCPUs (AMD EPYC).", "Together these used 24 vCPU-hours."]}}